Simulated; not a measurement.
{"formula": "Ti3B4", "space_group": "Immm", "property": "plasma frequency and Fermi velocity", "method": {"name": "r²SCAN", "program": "The DFT code and BoltzTraP2 26.3.1", "known_error": "In our tests on 28 metals, its plasma frequencies missed the measured ones by 13% in the median and were mostly too high, most of all in the magnets Fe and FeSn, at 1.7 and 2.6 times the measured."}, "notes": ["BoltzTraP2 interpolated the bands from 507 irreducible k-points. The sums over the Fermi surface are at 300 K, without spin–orbit coupling. The plasma frequency is Drude's, unscreened. All electrons are taken to have one mean free path λ, which isn't calculated. Correlations that make electrons heavier are left out."], "values": {"plasma_frequency_eV": 4.04, "rms_fermi_velocity_1e5_m_per_s": 4.5, "resistivity_times_mean_free_path_1e-16_ohm_m2": 14.2, "lowest_plasma_frequency_eV": 3.21, "highest_plasma_frequency_eV": 5.18, "resistivity_times_mean_free_path_along_best_axis_1e-16_ohm_m2": 8.61, "resistivity_times_mean_free_path_along_worst_axis_1e-16_ohm_m2": 21.4}, "structure": {"cell": {"a": 3.032, "b": 3.258, "c": 13.72}, "sites": [["Ti", "2a", 0, 0, 0], ["Ti", "4j", 0.5, 0, 0.1852], ["B", "4i", 0, 0, 0.4356], ["B", "4j", 0.5, 0, 0.3682]], "relaxed_in": "r²SCAN", "starting_structure": "a calculated one from the Materials Project"}, "ground_state": {"method": "r²SCAN", "program": "dft", "energy_above_hull_meV_per_atom": 0, "magnetic_order": "none"}, "notes_on_the_results": {"notes": ["The plasma frequency is 5.18 eV along a, 3.43 along b and 3.21 along c, with a root mean square of 4.04.", "The resistivity times λ is 8.61 × 10⁻¹⁶ Ω m² along a, 20.4 along b and 21.4 along c, with a harmonic mean of 14.2."]}, "run_times": {"this_property": ["r²SCAN single point with band energies, 2 runs (7 atoms, 675 k-points): 7 s (bands at 192 k-points) and 9 s (bands at 320 k-points) on 4 vCPUs (AMD EPYC).", "r²SCAN single point with band energies (7 atoms, 675 k-points, bands at 507 k-points): 6 s on 16 vCPUs (AMD EPYC).", "BoltzTraP2, band interpolation and Boltzmann transport, 2 runs (7 atoms, 3 bands): 4 s (192 irreducible k-points) and 5 s (507 irreducible k-points) on 4 vCPUs (AMD EPYC).", "Together these used 3.3 vCPU-minutes."]}}